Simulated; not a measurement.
{"property": "migration barrier of a dopant or an impurity", "host": "La2O3", "host_structure": "hexagonal", "guest": "C", "defect": "interstitial C", "charge": -2, "unpaired_electrons": 0, "choice_of_charge": "A rough first look in r²SCAN tried the charges +4, +2, 0 and −2. This one was taken as the lowest of those over part of the gap. It needn't be the stable one at a given Fermi level.", "definition": "The highest point of the lowest path that was found on which the guest can travel without end in at least one direction, counted from the defect's lowest form (a form is a relaxed local minimum), at a fixed charge and spin. As for diffusion in equilibrium, the path needn't pass through that form, though a guest that starts there has to get out of it first. The guest may take a host atom's site while that atom stays beside it (within 3.3 Å for the lowest form, unless the path has a lower one, and about 4.7 Å on the way, or 0.3 Å more in the larger cell). It leaves out the energy to form the defect, and any trapping at others.", "method": "Plane-wave PAW DFT in our DFT code, on the host's r²SCAN lattice, with the supercell fixed and all atoms free. Forms were relaxed from many starts and joined by climbing-image elastic bands, in r²SCAN at 420 eV, in 90 sites with one mean-value k-point. The search then went on from its low forms and hops in 240 sites with the Γ point. In all it took 132 relaxations and 107 bands in r²SCAN. r²SCAN's barrier is from single points on the deciding structures, at 520 eV with one mean-value k-point. HSE06's adds to each of those the change from r²SCAN to HSE06 in the 90-site cell, where both relaxed the forms and the bands. HSE06 had no search of its own. The barrier has no spin polarisation. Single points at 420 eV, with the searches' k-points, then tested the lowest form and the highest saddle against r²SCAN's triplet and, if that lay under 2.5 eV above, against a start with opposite spins. Warnings about magnetism can come from those. A charged cell has a uniform background, and no correction, which would nearly cancel in a barrier. There is no zero-point, thermal, spin–orbit or added dispersion term.", "known_errors": "Against measured barriers of interstitials, r²SCAN missed 13 in covalent semiconductors, mostly silicon, by 0.11 eV on average (at worst 0.75 too low); 5 of H, Li and He in TiO₂, SnO₂ and In₂O₃ by 0.42 eV on average (at worst 1.15 too low); and 10 loosely measured ones, most in nitrides, by 0.43 eV on average (at worst 1.15 too low). HSE06 did about as well. None was of a halogen or in HfO₂, ZrO₂ or Al₂O₃, and a measured barrier can include trapping or be along a harder direction. The search can miss a lower form or path. A second one, with other random starts and twice the effort, moved 3 of 97 barriers by over 0.1 eV. VASP, on the same structures, came within 0.02 eV of 18 r²SCAN barriers of closed-shell defects in hosts with a gap, on average, and 0.11 at worst.", "migration_barrier_eV": {"r2SCAN": 1.96, "HSE06": 2.02}, "r2SCAN_barrier_is_for_travel": "within the (0 0 1) plane", "directions": {"about": "These are r²SCAN's as relaxed, and those by extent count from form A. Directions and planes are in the conventional cell, and stand for their equivalents, which together may span more dimensions than one path does. All but the lowest had a lighter search, and so are upper bounds.", "r2SCAN_barriers_by_extent_of_travel_eV": {"within the (0 0 1) plane": 1.96, "in all three dimensions": 2.44}}, "path": {"about": "Structures and energies here are r²SCAN's as relaxed, before the final single points, and energies count from form A. A letter stands for all of a form's copies by symmetry, and a hop may be taken either way. Up to five of the lowest forms are listed, with those on the path. Other atoms than those named may lie well off their sites.", "forms": {"A": {"r2SCAN_energy_eV": 0.0, "is": "C on a site of O, with a displaced O atom 1.4 Å from it. Nearest to the guest are 1 O at 1.42 Å."}, "B": {"r2SCAN_energy_eV": 0.17, "is": "C on a site of O, with a displaced O atom 1.4 Å from it. Nearest to the guest are 1 O at 1.45 Å."}, "C": {"r2SCAN_energy_eV": 0.3, "is": "C 0.6 Å from a site of O, with a displaced O atom 1.4 Å from it. Nearest to the guest are 1 O at 1.39 Å."}, "D": {"r2SCAN_energy_eV": 1.05, "is": "C between the sites. Nearest to the guest are 1 O at 1.46 Å."}, "E": {"r2SCAN_energy_eV": 1.37, "is": "C between the sites. Nearest to the guest are 1 O at 1.54 Å."}}, "hops": [{"hop": 1, "between": ["A", "E"], "largest_moves": "C by 1.7 Å, O by 1.5 Å and O by 1.1 Å", "r2SCAN_energies_along_it_eV": [0.0, 0.12, 0.22, 0.52, 1.45, 1.87, 1.49, 1.37]}, {"hop": 2, "between": ["E", "E"], "largest_moves": "C by 1.5 Å", "r2SCAN_energies_along_it_eV": [1.37, 1.49, 1.58, 1.96, 1.58, 1.49, 1.37], "is_the_highest": true}], "a_sequence_of_hops_that_repeats": [1, 2, 1], "at_the_highest_saddle": "Nearest to the guest are 2 O at 2.31 Å and 6 La at 2.62 to 2.82 Å."}, "r2SCAN_as_relaxed_by_sites_in_the_supercell_eV": {"90": 1.99, "240": 1.96, "90, for the larger cell's form and saddle": 2.03}, "structures": {"about": "The cells are the host's r²SCAN ones. The atoms are those within 4.5 Å of the guest, in Å from it, as r²SCAN relaxed them. The saddle needn't lie beside the lowest form.", "space_group": "P-3m1 (164)", "conventional_cell_ang": [[3.936, 0.0, 0.0], [-1.968, 3.408, 0.0], [0.0, 0.0, 6.124]], "supercell_ang": [[15.743, 0.0, 0.0], [-7.872, 13.634, 0.0], [0.0, 0.0, 18.372]], "lowest_form": ["C 0.00 0.00 0.00", "O 0.00 0.00 -1.42", "La 0.00 0.00 2.31", "La 0.00 -2.35 -0.68", "La 2.03 1.18 -0.68", "La -2.04 1.18 -0.68", "O 0.00 -2.38 1.83", "O 2.06 1.19 1.83", "O -2.06 1.19 1.83", "O 2.32 -1.34 -2.34", "O -2.32 -1.34 -2.34", "O 0.00 2.68 -2.34", "La 0.00 0.00 -3.74", "O 1.98 -3.45 -0.04", "O 3.98 0.01 -0.04", "O -1.99 -3.45 -0.04", "O 2.00 3.45 -0.04", "O -3.98 0.01 -0.04", "O -2.00 3.45 -0.04"], "highest_saddle": ["C 0.00 0.00 0.00", "O -1.97 -0.94 0.75", "O 1.80 1.23 -0.75", "La -0.08 -1.94 1.76", "La 1.72 -0.90 -1.76", "La -2.04 -0.79 -1.63", "La 1.71 1.37 1.63", "La -2.01 1.35 1.46", "La -0.16 2.41 -1.46", "O -0.17 2.72 1.02", "O -2.28 1.51 -1.02", "O -0.19 -2.18 -2.09", "O 1.98 -0.92 2.09", "O -0.39 0.40 3.21", "O -0.15 0.54 -3.21", "O -0.13 -4.11 0.75", "O 3.62 -1.94 -0.75"]}, "warnings_in_any_run_including_those_set_aside": {"cutoff_below_recommended": "The cutoff of 420 eV is below the recommended 500 eV.", "neb_end_point": "The last end point is at least 1.078 eV higher than another geometry on the same side of the energy maximum, so the barrier from this end point is underestimated.", "lost_moment": "An atom or the cell lost its initial magnetic moment."}, "run_times": ["a first look at one charge, with several r²SCAN relaxations side by side, in our DFT code (91 atoms): 901 s on 16 vCPUs (AMD EPYC).", "a stretch of the search, which is many r²SCAN relaxations and elastic bands, in our DFT code, 5 runs (91 to 241 atoms): 4,344 to 6,789 s each on 16 vCPUs (AMD EPYC).", "r²SCAN single point, in our DFT code, 2 runs (91 atoms): 36 to 87 s each on 16 vCPUs (AMD EPYC).", "r²SCAN single point, at the higher cutoff and on the finer mesh, in our DFT code, 6 runs (241 atoms): 112 to 183 s each on 16 vCPUs (AMD EPYC).", "relaxations in r²SCAN and then in HSE06, in our DFT code, 2 runs (91 atoms): 142 to 169 s each on 16 vCPUs (AMD EPYC).", "elastic bands in r²SCAN and then in HSE06, with their ends' relaxations, in our DFT code, 4 runs (91 atoms): 720 to 875 s each on 16 vCPUs (AMD EPYC).", "HSE06 single point, in our DFT code (91 atoms): 96 s on 16 vCPUs (AMD EPYC).", "r²SCAN single points that test a closed shell against spin-polarised states, in our DFT code (241 atoms): 1,216 s on 16 vCPUs (AMD EPYC).", "r²SCAN and HSE06 single points that test a closed shell against spin-polarised states, in our DFT code, 2 runs (91 atoms): 448 s each on 16 vCPUs (AMD EPYC)."]}